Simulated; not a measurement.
{"formula": "Ca3SbN", "space_group": "P6_3/mmc", "property": "effective masses", "method": {"name": "r²SCAN without spin–orbit coupling or phonons, as the bare bands' conductivity masses, averaged over each edge's carriers at 300 K", "program": "The DFT code and BoltzTraP2 26.3.1", "known_error": "In our tests against HSE06 with spin–orbit coupling, r²SCAN's mean masses were 8% off for the electrons of 12 semiconductors and 13% off for the holes of nine, which were mostly too light."}, "notes": ["A carrier's mass is the harmonic mean over directions.", "The distance to the next band is the least at one k-point, among the states within 0.1 eV of the edge.", "Spin–orbit coupling on its heavy atoms can change the masses markedly."], "caution": "The crystal's structure or ground state is in some doubt; see the notes after the results.", "structure": {"cell": {"a": 6.84, "c": 5.949}, "sites": [["Ca", "6h", 0.8477, 0.6954, 0.25], ["Sb", "2c", "1/3", "2/3", 0.25], ["N", "2a", 0, 0, 0]], "relaxed_in": "r²SCAN", "starting_structure": "a calculated one from the Alexandria database"}, "values": {"electron_mass_mₑ": 0.49, "electron_masses_by_direction_mₑ": {"in the ab plane": 0.67, "along c": 0.31}, "electron_density_of_states_mass_mₑ": 1.1, "effective_density_of_conduction_states_at_300_K_per_cm3": 2.7e+19, "conduction_bottom_at": "M", "distance_to_the_next_conduction_band_eV": 0.41, "hole_mass_mₑ": 0.28, "hole_masses_by_direction_mₑ": {"in the ab plane": 0.56, "along c": 0.14}, "hole_density_of_states_mass_mₑ": 0.32, "effective_density_of_valence_states_at_300_K_per_cm3": 4.5e+18, "valence_top_at": "Γ", "distance_to_the_next_valence_band_eV": 0.39}, "ground_state": {"method": "r²SCAN", "program": "dft", "energy_above_hull_meV_per_atom": 70, "magnetic_order": "none"}, "notes_on_the_results": {"notes": ["The remaining notes are on the crystal's structure and ground state.", "The crystal lies 70 meV per atom above another structure of this formula, one from the Materials Project in space group Pm-3m.", "Without spin–orbit coupling, a narrow gap in r²SCAN of a compound of Sb, Te, Hg or Tl can be too wide as well as too narrow."]}, "run_times": {"this_property": ["r²SCAN single point with band energies, 2 runs (10 atoms, 150 k-points): 11 s (bands at 28 k-points) and 19 s (bands at 70 k-points) on 4 vCPUs (AMD EPYC).", "r²SCAN single point with band energies, 4 runs (10 atoms, 150 k-points): from 8 s (bands at 92 k-points) to 16 s (bands at 320 k-points) on 16 vCPUs (AMD EPYC), summing to 45 s.", "BoltzTraP2, band interpolation and Boltzmann transport (10 atoms, 5 bands, 309 irreducible k-points): 17 s on 4 vCPUs (AMD EPYC).", "Together these used 15 vCPU-minutes."]}}